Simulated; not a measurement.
{"formula": "ThV2O7·2H2O", "space_group": "P-1", "property": "band gap", "method": {"name": "HSE06, without phonons or spin–orbit coupling, but for the values that name the coupling", "program": "dft"}, "notes": ["HSE06's band edges were sought on its k-mesh, at points where the ground state's bands lie at or near their edges, and where its own levels pointed to a narrower gap. So a place that symmetry doesn't fix is usually taken from those bands, and is only rough.", "The change that spin–orbit coupling makes to the gap is from HSE06 made self-consistent with it.", "Coordinates of k are in the reciprocal axes of the conventional cell."], "structure": {"cell": {"a": 7.037, "b": 7.413, "c": 7.7, "alpha": 77.89, "beta": 74.78, "gamma": 85.45}, "sites": [["Th", "2i", 0.1451, 0.2551, 0.4153], ["V", "2i", 0.2277, 0.7926, 0.2071], ["V", "2i", 0.2925, 0.8371, 0.756], ["O", "2i", 0.1107, 0.5964, 0.3394], ["O", "2i", 0.1206, 0.9524, 0.3399], ["O", "2i", 0.1561, 0.702, 0.6846], ["O", "2i", 0.1681, 0.8438, 0.9912], ["O", "2i", 0.2013, 0.3169, 0.0656], ["O", "2i", 0.2936, 0.0445, 0.6225], ["O", "2i", 0.3135, 0.3964, 0.5915], ["O", "2i", 0.4664, 0.7733, 0.1785], ["O", "2i", 0.4773, 0.2515, 0.2587], ["H", "2i", 0.0972, 0.2866, 0.0164], ["H", "2i", 0.2694, 0.5141, 0.6314], ["H", "2i", 0.327, 0.284, 0.9854], ["H", "2i", 0.401, 0.3294, 0.6648]], "relaxed_in": "r²SCAN", "starting_structure": "a measured one from the Crystallography Open Database"}, "values": {"band_gap_eV": 4.76, "gap_type": "indirect, but nearly direct", "valence_top_at": "near k = (0.3, 0.17, 0.43)", "conduction_bottom_at": "zone-boundary point k = (0.5, 0, 0.5)", "least_direct_gap_eV": 4.78, "least_direct_gap_at": "near k = (0.35, 0.11, 0.48)", "band_gap_with_spin_orbit_eV": 4.75, "least_direct_gap_with_spin_orbit_eV": 4.77}, "ground_state": {"method": "r²SCAN", "program": "dft", "energy_above_hull_meV_per_atom": 0, "band_gap_eV": 3.56, "band_gap_with_spin_orbit_eV": 3.55, "magnetic_order": "none"}, "notes_on_the_results": {"notes": ["At their nearest, the two edges' k-points lie 0.24 Å⁻¹ apart."], "on_the_method": {"known_error": "In our tests on 35 oxides of early transition metals to which it gave over 4 eV, HSE06's gap was always wider than the measured one, mostly an edge of absorption, by 1.0 eV on average."}}, "run_times": {"this_property": ["HSE06 single point with band energies, 2 runs (32 atoms): 27 s (12 k-points, bands at 3 k-points) and 38 s (18 k-points, bands at 9 k-points) on 16 vCPUs (AMD EPYC).", "HSE06+SOC single point with band energies (32 atoms, 12 k-points, bands at 3 k-points): 2.0 min on 32 vCPUs (AMD EPYC).", "Together these used 80 vCPU-minutes."]}}